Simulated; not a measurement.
{"formula": "OsGa3", "space_group": "P4_2/mnm", "property": "point defect", "of": {"defect": "C on Ga's site", "site": ["Ga", "4c", 0, 0.5, 0]}, "method": {"name": "DD-RSH-CAM supercell at one k-point, with the atoms held where r²SCAN left them after a search in PBEsol, and corrected for its size", "program": "VASP 6.6.1, with our DFT code for the band gap and the permittivities, and pydefect 0.10.1 for the correction", "known_error": "Seventeen donors' levels were 0.19 eV from measured ones on average, but the six deeper than 0.1 eV were 0.4 off and the worst 1.7."}, "notes": ["Charges from +1 to −1 were calculated, in a supercell of 64 atoms whose images lie 11.4 Å apart. There, at one mean-value k-point, away from Γ, VASP relaxed eleven defect structures with PBEsol, and then, with r²SCAN, the best at each charge that the defect held. A relaxation stops, often at its first step in the second functional, once it is predicted to gain under 4 meV more in the first or 8 meV in the second, and that gain is counted. One that runs out of steps may have up to 50 meV left. The size correction (after Kumagai and Oba) uses a static permittivity of 27 to 31 by axis. Of two sites it is on the one that is lowest at a charge of +1, by 1.25 eV in PBEsol. Its other charges were started only there, and on another site its levels may differ.", "Only the nearest neighbours are listed, so longer bonds may be left out.", "A shallow level's depth isn't the hybrid's own, since the model takes its mass and permittivity from the study in r²SCAN.", "The remaining notes are on the crystal's structure and ground state.", "In an intermetallic compound, boride, carbide or silicide of a transition metal, the gap in r²SCAN can be too wide as well as too narrow."], "caution": "Some of these results are doubtful; see the notes after them.", "values": {"host_band_gap_eV": 0.94, "stable_charges": [1, 0], "transition_levels": [{"charges": "+1/0", "above_valence_band_eV": 0.93, "below_conduction_band_eV": 0.01, "kind": "shallow donor"}]}, "structure": {"cell": {"a": 6.483, "c": 6.788}, "sites": [["Os", "4f", 0.161, 0.161, 0], ["Ga", "4c", 0, 0.5, 0], ["Ga", "8j", 0.3456, 0.3456, 0.266]], "relaxed_in": "r²SCAN", "starting_structure": "a calculated one from the Materials Project"}, "ground_state": {"method": "r²SCAN", "program": "our DFT code", "energy_above_hull_meV_per_atom": 0, "magnetic_order": "none"}, "notes_on_the_results": {"notes": ["VASP then ran DD-RSH-CAM on two of the defect's structures and on the perfect cell, with the atoms held. Those are the states that were stable in r²SCAN or might become so, and the hybrid hasn't tested any other charge. The valence-band top is the perfect cell's highest level, moved by r²SCAN's step from its k-point to the true top, and the gap of 0.9 eV is DD-RSH-CAM's by our DFT code. These values leave out spin–orbit coupling, which hardly changes the ground state's gap. DD-RSH-CAM's share of exact exchange falls from 100% at short range to 6% at long range, which is the inverse of the crystal's electronic permittivity, and is half way between at 0.4 Å. Where a band edge is made of d levels whose shell isn't full, DD-RSH-CAM's gap can be far too wide: by 1 to 3 eV in the monoxides from MnO to NiO (Liu et al., 2020, J. Phys.: Condens. Matter 32, 015502). In our tests it is 0.7 eV too wide in TiO₂, whose shell is empty, and in LiCoO₂, whose cobalt has no moment, it is 6.5 eV where HSE06 gives 4.2.", "As the Fermi level rises through the gap, the defect's charge goes from +1 to 0. (+1/0) is shallow: no deeper state of its electron was found, and a hydrogen-like model with a calculated band mass of 0.6 free-electron masses binds it by roughly 0.01 eV. No negative state was found to be stable in the gap.", "Counting from the valence-band top, the study from r²SCAN's energies, in HSE06's gap of 1.1 eV, has (+1/0) shallow, about 0.01 eV from the conduction-band bottom by a hydrogen-like model.", "At a charge of +1, it has 2 Os at 1.95 Å and 4 Ga at 2.91 Å, where Ga had 2 Os at 2.43 Å and 4 Ga at 2.92 Å.", "In DD-RSH-CAM some of the charge is in a band at a charge of 0, so that state is left out.", "This method can miss carriers that trap themselves on low-spin Co in its oxides, so it may miss one on Os here, and a shallow level may in truth be deep. At a charge of −1 the extra electrons spread widely from each of the search's usual starting structures that settled in PBEsol, whose conduction band lies too low. A DX centre isn't ruled out.", "These further numbers aren't settled. A state at a charge of 0 isn't counted, since some of the charge is in a band. If it is counted, then by DD-RSH-CAM's own states, at +1 and 0, (+1/0) lies 0.14 eV inside the conduction band. The energy of so spread an electron depends on the cell. At its one k-point, the perfect crystal's lowest empty level lies 0.44 eV above the conduction-band bottom, and the electron gains up to 0.12 eV by exchange with itself."]}, "run_times": {"this_property": ["Our DFT code, r²SCAN DFPT permittivity and Born charges with their ground state (16 atoms, 5×5×5 k-mesh, further k-points of its own for the field's response): 32 s on 16 vCPUs (AMD EPYC).", "Our DFT code, RPA@r²SCAN dielectric matrix at one q-point with its ground state (16 atoms, 2 k-points, 1,190 empty bands, 150 eV screening cutoff): 26 s on 16 vCPUs (Intel Xeon).", "Our DFT code, DD-RSH-CAM single point (16 atoms, 54 k-points): 57 s on 16 vCPUs (Intel Xeon).", "Our DFT code, DD-RSH-CAM's screened stand-in single point with band energies (16 atoms, 54 k-points, bands at 4 k-points): 2.5 min on 16 vCPUs (Intel Xeon).", "Our DFT code, r²SCAN single point (16 atoms, 36 k-points): 8 s on 4 vCPUs (AMD EPYC).", "Our DFT code, HSE06 single point with band energies (16 atoms, 54 k-points, bands at 4 k-points): 3.7 min on 16 vCPUs (Intel Xeon).", "Our DFT code, r²SCAN single point with band energies (16 atoms, 5×5×5 k-mesh, bands at 4 k-points): 21 s on 4 vCPUs (Intel Xeon).", "Our DFT code, r²SCAN DFPT Γ-point phonons, permittivity and Born charges with their ground state (16 atoms, 5×5×5 k-mesh, further k-points of its own for the field's response): 2.9 min on 16 vCPUs (Intel Xeon).", "pydefect, finite-size charge corrections, 11 runs: 2 s each on 4 vCPUs (AMD EPYC), summing to 22 s.", "Its runs, timed or not, include those on the perfect crystal, and the semilocal search for the defect's structures."]}}